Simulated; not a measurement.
{"formula": "Ta4AlC3", "space_group": "P6_3/mmc", "property": "the optical frequencies, with the atoms that move in each", "method": {"name": "lattice dynamics at Γ, starting from the crystal as relaxed in BLYP", "program": "our DFT code", "run_in": "BLYP", "as_run": ["Our DFT code calculated the vibrations at Γ by perturbation theory in BLYP, for the relaxed crystal."], "in_general": "The harmonic frequencies at the zone centre of the primitive cell are calculated in the ground state's own method and magnetic order, for a metal or an insulator. They leave out the longitudinal shift, anharmonicity and the rest of the zone, so they can't show that a crystal is stable. Against 15 or more crystals' measurements, r²SCAN's and HSE06's highest frequency was typically 2 or 3% off, more if soft. Our DFT code gives the force constants, or VASP the forces on displaced atoms, from which our own scripts take them. The scripts impose the crystal's symmetry and the acoustic sum rule, and find the modes.", "caveats": ["Two forms have this group. This is α, of the Ti₄AlN₃ type, and β is calculated apart."]}, "notes": ["Our DFT code calculated the vibrations at Γ by perturbation theory in BLYP, for the relaxed crystal."], "values": {"lowest_optical_vibration_at_Γ_in_cm⁻¹": 37, "highest_vibration_at_Γ_without_the_longitudinal_shift_in_cm⁻¹": 638}, "structure": {"cell": {"a": 3.178, "c": 24.38}, "sites": [["Ta", "4e", 0, 0, 0.1578], ["Ta", "4f", "1/3", "2/3", 0.0555], ["Al", "2c", "1/3", "2/3", 0.25], ["C", "2a", 0, 0, 0], ["C", "4f", "1/3", "2/3", 0.6084]], "relaxed_in": "BLYP", "starting_structure": "a measured one from the Crystallography Open Database"}, "notes_on_the_results": {"notes": ["Optical vibrations at Γ in cm⁻¹, each with the element that has the largest share of its kinetic energy: 37 (×2, 95% Ta), 57 (95% Ta), 60 (×2, 92% Ta), 74 (×2, 98% Ta), 95 (91% Ta), 107 (×2, 94% Ta), 110 (×2, 97% Ta), 113 (×2, 100% Ta), 114 (×2, 100% Ta), 123 (98% Ta), 161 (×2, 91% Al), 161 (×2, 91% Al), 166 (95% Ta), 178 (100% Ta), 195 (98% Ta), 201 (100% Ta), 313 (92% Al), 314 (91% Al), 504 (×2, 97% C), 505 (×2, 97% C), 554 (95% C), 555 (95% C), 600 (×2, 98% C), 601 (98% C), 601 (98% C), 601 (×2, 97% C), 603 (×2, 98% C), 604 (×2, 98% C), 637 (100% C), 638 (100% C).", "Each element's frequency in cm⁻¹, if one of its atoms moved in every primitive cell, all in step, with the other atoms held, as a root mean square over sites and directions: Ta 136, Al 217 and C 574. That leaves out the forces between an atom and its own copies, the nearest 3.2 Å away, so an atom that moved alone could be far faster. The root mean square of all the frequencies at Γ, with the three acoustic ones as zero, is 372 cm⁻¹."]}, "run_times": {"this_calculation": ["Our DFT code, BLYP DFPT Γ-point phonons with their ground state (16 atoms, 512 k-points): 1.9 min on 16 vCPUs (AMD EPYC)."]}}